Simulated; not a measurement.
{"formula": "Ba6AsP2N", "space_group": "P2_1/c", "property": "band gap", "method": {"name": "HSE06, without phonons or spin–orbit coupling, but for the values that name the coupling", "program": "dft", "known_error": "In our tests on 150 semiconductors to which it gave 1 to 4 eV, HSE06 missed the measured gap by 0.3 eV on average, and was up to about 1 eV too narrow in ionic ones."}, "values": {"band_gap_eV": 1.25, "gap_type": "direct", "valence_top_at": "Γ", "conduction_bottom_at": "Γ", "least_direct_gap_eV": 1.25, "band_gap_with_spin_orbit_eV": 1.24}, "structure": {"cell": {"a": 7.65, "b": 8.227, "c": 13.309, "beta": 124.54}, "sites": [["Ba", "4e", 0.1355, 0.067, 0.2702], ["Ba", "4e", 0.2723, 0.6701, 0.0636], ["Ba", "4e", 0.4055, 0.2031, 0.072], ["As", "2a", 0, 0, 0], ["P", "4e", 0.2778, 0.0778, 0.7503], ["N", "2d", 0.5, 0, 0.5]], "relaxed_in": "r²SCAN+rVV10", "starting_structure": "a calculated one from the Alexandria database"}, "ground_state": {"method": "r²SCAN+rVV10", "program": "dft", "energy_above_hull_meV_per_atom": 80, "band_gap_eV": 0.83, "magnetic_order": "none"}, "notes_on_the_results": {"notes": ["The gap with spin–orbit coupling is HSE06's, less the 0.01 eV that the coupling takes from the gap in r²SCAN on this structure."]}, "run_times": {"this_property": ["HSE06 single point with band energies (20 atoms, 18 k-points, bands at 8 k-points): 37 s on 32 vCPUs (AMD EPYC).", "r²SCAN single point (20 atoms, 18 k-points): 20 s on 4 vCPUs (AMD EPYC).", "r²SCAN single point (20 atoms, 60 k-points): 12 s on 16 vCPUs (AMD EPYC).", "r²SCAN single point with band energies, 2 runs (20 atoms, 36 k-points): 11 s (bands at 6 k-points) and 29 s (bands at 94 k-points) on 16 vCPUs (AMD EPYC).", "r²SCAN+SOC single point with band energies (20 atoms, 24 k-points, with a search for the band edges over many further k-points): 43 s on 16 vCPUs (AMD EPYC).", "Together these used 46 vCPU-minutes.", "Of these, the runs added for a study of the band edges with spin–orbit coupling (methods run: r²SCAN, r²SCAN+SOC) used 27 vCPU-minutes.", "A calculation may also rest on runs that weren't added for it."]}}